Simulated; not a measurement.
{"material": "amorphous Ho₂O₃ on Ge₇Sn", "family": "amorphous insulators on silicon, germanium and other cubic channels", "design": {"channel": "Ge7Sn", "host": "Ho", "guest": null, "share": 0.3, "nitrogen": 0}, "what": "one periodic stack of amorphous Ho₂O₃ and Ge₇Sn(001), with two interfaces", "formula": "Ho50Sn12Ge76O91", "method": "A stack is periodic, with two abrupt interfaces on Ge₇Sn(001), and has no native oxide, interlayer, hydrogen or fixed charge. The insulator has just enough extra anions to take the electrons of the faces' cut bonds. The channel is an unstrained, ordered cell of eight atoms, and not a random alloy. The insulator was melted and quenched between the faces by the learned potential PET-MAD, with every mass set to 25 u, under restraints that keep the channel whole, its back bonds free of anions, the anions apart and the film unpolarised. Then r²SCAN relaxed it for up to about eight steps at one k-point, with the channel's inner planes held, and lined up the two sides by the potentials at their atoms. The insulator's edges are medians over 6 cells of the glass alone, which PET-MAD quenched and r²SCAN relaxed. They are from PBE0 with 1/ε∞ of exact exchange, in one snapshot of PET-MAD's zero-point and 300 K vibrations. The channel's edges are HSE06's at r²SCAN's lattice, with the valence edge raised as spin–orbit coupling raises r²SCAN's. The code is our DFT code, but for the channel's lattice and spin–orbit shift and the glass's ε∞, which are VASP's.", "check_against_measurements": {"summary": "This method failed its check, against internal photoemission from one group on 12 channels and photoemission from seven groups on silicon. Between channels, a change in the insulator's conduction edge over the channel's valence edge was 0.68 eV off (root mean square), where 0.5 was allowed and predicting no change gives 0.70. A change of insulator was 0.69 eV off for electrons, against 0.64, and 0.87 for holes, against 0.92. Without silica, both were about twice as far off as predicting no change. Against internal photoemission, the conduction edges of insulators other than silica lay 0.5 eV too low on silicon, on average, and 0.5 eV too high on germanium. Barriers for holes were 0.7 eV too high on average, and Al₂O₃'s and HfO₂'s on silicon 0.9 to 2.3 eV too high. Nine of the alloy channels weren't compared, SiGe among them. The channel's gap, which the barrier for electrons subtracts, is unchecked, as are the density, the permittivity and the bonds.", "properties": {}}, "known_limit": "Where our DFT code holds a lanthanide's 4f shell in the core, it uses pslibrary's PAW files with an added f projector. That projector was set by agreement with VASP, so a repeat in VASP isn't wholly independent.", "caveats": ["The potential feels no long-range field, and it sets where the ions near the interface end up, and so the interface's dipole. Melting eight pairs again in r²SCAN moved their mean barriers by up to 0.7 eV, and the standard errors leave that out.", "A stack has a gap if r²SCAN gives it over 0.3 eV at its one k-point. The others are averaged in, and the mean is unsound if they are the majority.", "The learned potential treated Ho as Y. DFT has Ho with its 4f shell in the core, so the edges leave out any 4f levels.", "By our own rule, a cell is partly crystallised if its cations' strongest Bragg peak is over half a perfect crystal's. Glassy ones have 0.15 to 0.4 of it, and some lie between.", "The hybrid's gaps of these glasses can miss those of real films by about 2 eV either way. Silica's is 9.9 eV against a measured 8.9 (Afanas'ev and Stesmans, 2000)."], "caution": "Some of these results are doubtful; see the notes after them.", "this_stack": {"electron_barrier_ev": 2.812, "hole_barrier_ev": 2.413, "r2scan_gap_at_one_k_point_ev": 0.531}, "mean_of_all_stacks": {"electron_barrier_ev": 2.734, "hole_barrier_ev": 2.49, "percent_with_a_gap": 100.0}, "partly_crystallised": false, "strongest_bragg_peak_of_the_cations": 0.287, "mean_atom_of_the_channel_faces": {"bonds_to_insulator_anions": 2.062, "bonds_to_insulator_cations": 0.0, "bonds_along_the_face": 0.0, "share_with_under_four_bonds": 0.0}, "largest_force_left_ev_angstrom": 0.253, "quench_ps": 14.4, "structure_from_learned_potential": {"lattice_angstrom": [[11.592, 0.0, 0.0], [0.0, 11.592, 0.0], [0.0, 0.0, 32.802]], "sites_fractional": [["Ge", 0.994, 0.9834, 0.4479], ["Ge", 0.2653, 0.2799, 0.4546], ["Ge", 0.9817, 0.4521, 0.4507], ["Ge", 0.2462, 0.7715, 0.4462], ["Ge", 0.4921, 0.9535, 0.4445], ["Ge", 0.7407, 0.2664, 0.4383], ["Ge", 0.4923, 0.4668, 0.4504], ["Ge", 0.7837, 0.7809, 0.4363], ["Ge", 0.1311, 0.3685, 0.4028], ["Sn", 0.3749, 0.1239, 0.4077], ["Ge", 0.1246, 0.8812, 0.3981], ["Sn", 0.3744, 0.6203, 0.4067], ["Ge", 0.6147, 0.3787, 0.3949], ["Sn", 0.8767, 0.124, 0.4013], ["Ge", 0.6283, 0.8681, 0.3947], ["Sn", 0.896, 0.6152, 0.3996], ["Ge", 0.0064, 0.2527, 0.3552], ["Ge", 0.2495, 0.0028, 0.3554], ["Ge", 0.0086, 0.7555, 0.3531], ["Ge", 0.2462, 0.4987, 0.3565], ["Ge", 0.4965, 0.2475, 0.3546], ["Ge", 0.7471, 0.9989, 0.3533], ["Ge", 0.4989, 0.7445, 0.3544], ["Ge", 0.7471, 0.5004, 0.354], ["Ge", 0.125, 0.125, 0.3107], ["Ge", 0.375, 0.375, 0.3107], ["Ge", 0.125, 0.625, 0.3107], ["Ge", 0.375, 0.875, 0.3107], ["Ge", 0.625, 0.125, 0.3107], ["Ge", 0.875, 0.375, 0.3107], ["Ge", 0.625, 0.625, 0.3107], ["Ge", 0.875, 0.875, 0.3107], ["Ge", 0.0041, 0.9959, 0.268], ["Ge", 0.2459, 0.2541, 0.268], ["Ge", 0.0041, 0.4959, 0.268], ["Ge", 0.2459, 0.7541, 0.268], ["Ge", 0.5041, 0.9959, 0.268], ["Ge", 0.7459, 0.2541, 0.268], ["Ge", 0.5041, 0.4959, 0.268], ["Ge", 0.7459, 0.7541, 0.268], ["Ge", 0.125, 0.375, 0.2223], ["Sn", 0.375, 0.125, 0.2223], ["Ge", 0.125, 0.875, 0.2223], ["Sn", 0.375, 0.625, 0.2223], ["Ge", 0.625, 0.375, 0.2223], ["Sn", 0.875, 0.125, 0.2223], ["Ge", 0.625, 0.875, 0.2223], ["Sn", 0.875, 0.625, 0.2223], ["Ge", 0.0041, 0.2541, 0.1767], ["Ge", 0.2459, 0.9959, 0.1767], ["Ge", 0.0041, 0.7541, 0.1767], ["Ge", 0.2459, 0.4959, 0.1767], ["Ge", 0.5041, 0.2541, 0.1767], ["Ge", 0.7459, 0.9959, 0.1767], ["Ge", 0.5041, 0.7541, 0.1767], ["Ge", 0.7459, 0.4959, 0.1767], ["Ge", 0.125, 0.125, 0.134], ["Ge", 0.375, 0.375, 0.134], ["Ge", 0.125, 0.625, 0.134], ["Ge", 0.375, 0.875, 0.134], ["Ge", 0.625, 0.125, 0.134], ["Ge", 0.875, 0.375, 0.134], ["Ge", 0.625, 0.625, 0.134], ["Ge", 0.875, 0.875, 0.134], ["Ge", 0.0093, 0.9965, 0.0905], ["Ge", 0.2583, 0.2454, 0.0907], ["Ge", 0.0119, 0.4899, 0.0896], ["Ge", 0.2489, 0.756, 0.0878], ["Ge", 0.5118, 0.9903, 0.0865], ["Ge", 0.7492, 0.2504, 0.0904], ["Ge", 0.4941, 0.5087, 0.0904], ["Ge", 0.7512, 0.7499, 0.0926], ["Ge", 0.1472, 0.372, 0.045], ["Sn", 0.3823, 0.1217, 0.0385], ["Ge", 0.1389, 0.8894, 0.0427], ["Sn", 0.3943, 0.6534, 0.0361], ["Ge", 0.6162, 0.3766, 0.0521], ["Sn", 0.9002, 0.1404, 0.0432], ["Ge", 0.6474, 0.8658, 0.0419], ["Sn", 0.8884, 0.6326, 0.0468], ["Ge", 0.0645, 0.2372, 0.9928], ["Ge", 0.2542, 0.0109, 0.9815], ["Ge", 0.9975, 0.7802, 0.9989], ["Ge", 0.2727, 0.492, 0.9992], ["Ge", 0.4927, 0.2952, 0.9967], ["Ge", 0.7936, 0.9801, 0.0022], ["Ge", 0.5767, 0.7288, 0.9837], ["Ge", 0.7402, 0.4961, 0.0115], ["O", 0.1932, 0.0523, 0.8658], ["Ho", 0.7133, 0.8665, 0.5287], ["O", 0.7842, 0.445, 0.7939], ["O", 0.5721, 0.9519, 0.491], ["Ho", 0.8071, 0.0387, 0.8468], ["O", 0.1033, 0.8701, 0.7754], ["Ho", 0.2445, 0.9827, 0.7965], ["Ho", 0.1907, 0.6941, 0.911], ["Ho", 0.8963, 0.6562, 0.5897], ["O", 0.4938, 0.3144, 0.6535], ["O", 0.1339, 0.8279, 0.8706], ["O", 0.7481, 0.3227, 0.6338], ["O", 0.2626, 0.4845, 0.6432], ["O", 0.2922, 0.7344, 0.6317], ["Ho", 0.0009, 0.7892, 0.8255], ["Ho", 0.1659, 0.8772, 0.6315], ["Ho", 0.1724, 0.4942, 0.8186], ["O", 0.1371, 0.1167, 0.9674], ["O", 0.3797, 0.3915, 0.9769], ["Ho", 0.8606, 0.9915, 0.6057], ["O", 0.833, 0.1521, 0.7354], ["O", 0.1824, 0.256, 0.4987], ["O", 0.6834, 0.1208, 0.8047], ["O", 0.0303, 0.3086, 0.6292], ["Ho", 0.3855, 0.3618, 0.6005], ["O", 0.4708, 0.0705, 0.8733], ["Ho", 0.1024, 0.2148, 0.848], ["Ho", 0.3504, 0.4445, 0.9057], ["Ho", 0.6352, 0.5347, 0.7615], ["O", 0.0169, 0.3176, 0.9501], ["O", 0.8012, 0.4122, 0.9715], ["Ho", 0.9183, 0.5077, 0.7449], ["Ho", 0.6939, 0.0344, 0.7123], ["O", 0.2943, 0.5811, 0.8613], ["Ho", 0.5354, 0.0072, 0.8141], ["Ho", 0.5695, 0.1343, 0.5274], ["O", 0.5407, 0.3674, 0.7797], ["O", 0.9594, 0.134, 0.8833], ["O", 0.2193, 0.524, 0.9491], ["O", 0.3924, 0.0652, 0.5258], ["O", 0.8793, 0.8407, 0.5552], ["O", 0.5327, 0.5051, 0.7055], ["O", 0.7834, 0.6539, 0.7399], ["Ho", 0.8873, 0.5054, 0.8451], ["O", 0.8228, 0.5963, 0.6455], ["Ho", 0.978, 0.9991, 0.7405], ["O", 0.1972, 0.9038, 0.9468], ["O", 0.0569, 0.6212, 0.7868], ["O", 0.7703, 0.4031, 0.7137], ["Ho", 0.8724, 0.7473, 0.6869], ["Ho", 0.1108, 0.3743, 0.5572], ["Ho", 0.7115, 0.2696, 0.7671], ["Ho", 0.6749, 0.4748, 0.6565], ["O", 0.7004, 0.033, 0.5658], ["O", 0.2791, 0.3708, 0.7756], ["Ho", 0.1425, 0.7321, 0.7319], ["O", 0.3845, 0.1189, 0.7874], ["O", 0.7335, 0.0651, 0.9633], ["Ho", 0.1448, 0.2595, 0.7417], ["O", 0.5207, 0.7537, 0.6832], ["Ho", 0.4487, 0.3326, 0.7167], ["O", 0.8098, 0.596, 0.9093], ["Ho", 0.394, 0.6107, 0.6684], ["O", 0.2684, 0.4578, 0.5571], ["O", 0.6729, 0.8896, 0.845], ["O", 0.0505, 0.0266, 0.6018], ["O", 0.2782, 0.0193, 0.6479], ["O", 0.8995, 0.886, 0.9757], ["O", 0.575, 0.1882, 0.7205], ["Ho", 0.0619, 0.8519, 0.5333], ["O", 0.7881, 0.0975, 0.6535], ["O", 0.3734, 0.6848, 0.5407], ["O", 0.3136, 0.6604, 0.7281], ["O", 0.0648, 0.0135, 0.4944], ["O", 0.0311, 0.3738, 0.8161], ["Ho", 0.5378, 0.6102, 0.5542], ["O", 0.2314, 0.2352, 0.5858], ["O", 0.5535, 0.0143, 0.6599], ["O", 0.3886, 0.3654, 0.4698], ["O", 0.3674, 0.7622, 0.9063], ["Ho", 0.9675, 0.5098, 0.9373], ["O", 0.5648, 0.2897, 0.948], ["O", 0.072, 0.7512, 0.5894], ["Ho", 0.6197, 0.1909, 0.6295], ["O", 0.9033, 0.8911, 0.8829], ["Ho", 0.6735, 0.4679, 0.9201], ["O", 0.7424, 0.5976, 0.5548], ["Ho", 0.1495, 0.1601, 0.6425], ["O", 0.0514, 0.5555, 0.88], ["Ho", 0.5697, 0.103, 0.927], ["Ho", 0.0778, 0.4766, 0.6555], ["Ho", 0.8437, 0.2261, 0.9266], ["Ho", 0.4503, 0.6881, 0.8546], ["O", 0.2886, 0.2225, 0.6991], ["Ho", 0.0553, 0.9742, 0.907], ["Ho", 0.5932, 0.8478, 0.6342], ["O", 0.8192, 0.8948, 0.7241], ["O", 0.6662, 0.2215, 0.4809], ["Ho", 0.336, 0.9434, 0.892], ["O", 0.5565, 0.6815, 0.7929], ["O", 0.018, 0.6176, 0.6993], ["O", 0.8767, 0.884, 0.4642], ["O", 0.2297, 0.9115, 0.5578], ["O", 0.0232, 0.3794, 0.713], ["O", 0.6149, 0.7836, 0.9362], ["O", 0.3211, 0.922, 0.7367], ["Ho", 0.7395, 0.8083, 0.782], ["O", 0.3884, 0.868, 0.8253], ["O", 0.5907, 0.917, 0.7558], ["Ho", 0.7644, 0.7738, 0.8907], ["O", 0.268, 0.3307, 0.8621], ["O", 0.5168, 0.5177, 0.887], ["O", 0.5785, 0.5054, 0.4934], ["O", 0.8322, 0.6931, 0.8315], ["O", 0.7823, 0.8376, 0.6345], ["O", 0.1075, 0.126, 0.7876], ["O", 0.7207, 0.7193, 0.4809], ["Ho", 0.3983, 0.868, 0.5338], ["Ho", 0.4507, 0.7862, 0.7458], ["O", 0.9774, 0.4893, 0.5028], ["O", 0.5251, 0.2492, 0.5747], ["Ho", 0.4015, 0.2818, 0.8145], ["O", 0.5671, 0.8038, 0.5669], ["O", 0.0476, 0.8549, 0.6882], ["O", 0.6371, 0.579, 0.9795], ["O", 0.8287, 0.381, 0.8912], ["O", 0.889, 0.929, 0.7994], ["O", 0.3873, 0.031, 0.9525], ["O", 0.3721, 0.861, 0.4639], ["Ho", 0.2191, 0.0984, 0.54], ["Ho", 0.3903, 0.0562, 0.6975], ["Ho", 0.8844, 0.2573, 0.6783], ["O", 0.0481, 0.1377, 0.6987], ["Ho", 0.7691, 0.5388, 0.4962], ["O", 0.5064, 0.5347, 0.6119], ["O", 0.0365, 0.6894, 0.9577], ["O", 0.1572, 0.7502, 0.4881], ["Ho", 0.228, 0.6292, 0.5811], ["O", 0.8357, 0.3842, 0.4552], ["O", 0.0459, 0.5272, 0.5901], ["O", 0.7123, 0.1517, 0.8902]]}, "structure_after_r2scan": {"lattice_angstrom": [[11.592, 0.0, 0.0], [0.0, 11.592, 0.0], [0.0, 0.0, 32.802]], "sites_fractional": [["Ge", 0.9986, 0.9853, 0.4437], ["Ge", 0.2522, 0.2816, 0.4573], ["Ge", 0.9621, 0.4656, 0.4525], ["Ge", 0.236, 0.7647, 0.4467], ["Ge", 0.4828, 0.9466, 0.4471], ["Ge", 0.7328, 0.2667, 0.4422], ["Ge", 0.4801, 0.4653, 0.4506], ["Ge", 0.7831, 0.7882, 0.4349], ["Ge", 0.1206, 0.3723, 0.4056], ["Sn", 0.3689, 0.1234, 0.4113], ["Ge", 0.1264, 0.8791, 0.3966], ["Sn", 0.3678, 0.6195, 0.4067], ["Ge", 0.6094, 0.3751, 0.3968], ["Sn", 0.8716, 0.1304, 0.403], ["Ge", 0.624, 0.8747, 0.3953], ["Sn", 0.8844, 0.6177, 0.398], ["Ge", 0.004, 0.2533, 0.3554], ["Ge", 0.2513, 0.0026, 0.355], ["Ge", 0.0075, 0.754, 0.3524], ["Ge", 0.2413, 0.4961, 0.3563], ["Ge", 0.4933, 0.2446, 0.3552], ["Ge", 0.7467, 0.0018, 0.3533], ["Ge", 0.4989, 0.7448, 0.3548], ["Ge", 0.7411, 0.4957, 0.3536], ["Ge", 0.125, 0.125, 0.3107], ["Ge", 0.375, 0.375, 0.3107], ["Ge", 0.125, 0.625, 0.3107], ["Ge", 0.375, 0.875, 0.3107], ["Ge", 0.625, 0.125, 0.3107], ["Ge", 0.875, 0.375, 0.3107], ["Ge", 0.625, 0.625, 0.3107], ["Ge", 0.875, 0.875, 0.3107], ["Ge", 0.0041, 0.9959, 0.268], ["Ge", 0.2459, 0.2541, 0.268], ["Ge", 0.0041, 0.4959, 0.268], ["Ge", 0.2459, 0.7541, 0.268], ["Ge", 0.5041, 0.9959, 0.268], ["Ge", 0.7459, 0.2541, 0.268], ["Ge", 0.5041, 0.4959, 0.268], ["Ge", 0.7459, 0.7541, 0.268], ["Ge", 0.125, 0.375, 0.2223], ["Sn", 0.375, 0.125, 0.2223], ["Ge", 0.125, 0.875, 0.2223], ["Sn", 0.375, 0.625, 0.2223], ["Ge", 0.625, 0.375, 0.2223], ["Sn", 0.875, 0.125, 0.2223], ["Ge", 0.625, 0.875, 0.2223], ["Sn", 0.875, 0.625, 0.2223], ["Ge", 0.0041, 0.2541, 0.1767], ["Ge", 0.2459, 0.9959, 0.1767], ["Ge", 0.0041, 0.7541, 0.1767], ["Ge", 0.2459, 0.4959, 0.1767], ["Ge", 0.5041, 0.2541, 0.1767], ["Ge", 0.7459, 0.9959, 0.1767], ["Ge", 0.5041, 0.7541, 0.1767], ["Ge", 0.7459, 0.4959, 0.1767], ["Ge", 0.125, 0.125, 0.134], ["Ge", 0.375, 0.375, 0.134], ["Ge", 0.125, 0.625, 0.134], ["Ge", 0.375, 0.875, 0.134], ["Ge", 0.625, 0.125, 0.134], ["Ge", 0.875, 0.375, 0.134], ["Ge", 0.625, 0.625, 0.134], ["Ge", 0.875, 0.875, 0.134], ["Ge", 0.0082, 0.9966, 0.0903], ["Ge", 0.2564, 0.2467, 0.0901], ["Ge", 0.0091, 0.492, 0.0894], ["Ge", 0.2464, 0.7571, 0.0876], ["Ge", 0.5075, 0.9943, 0.0864], ["Ge", 0.7458, 0.2519, 0.0906], ["Ge", 0.492, 0.5085, 0.0907], ["Ge", 0.7495, 0.7507, 0.0929], ["Ge", 0.1393, 0.3706, 0.0444], ["Sn", 0.3715, 0.1173, 0.0367], ["Ge", 0.1329, 0.886, 0.0412], ["Sn", 0.3863, 0.6482, 0.0354], ["Ge", 0.6095, 0.3743, 0.0517], ["Sn", 0.8923, 0.1378, 0.0438], ["Ge", 0.644, 0.8676, 0.043], ["Sn", 0.8815, 0.6309, 0.046], ["Ge", 0.0445, 0.2403, 0.9931], ["Ge", 0.2309, 0.0087, 0.9814], ["Ge", 0.9892, 0.7763, 0.9975], ["Ge", 0.2668, 0.486, 0.998], ["Ge", 0.4849, 0.2889, 0.9963], ["Ge", 0.7886, 0.9791, 0.0021], ["Ge", 0.5671, 0.733, 0.9869], ["Ge", 0.7271, 0.5004, 0.0122], ["O", 0.1669, 0.0358, 0.8652], ["Ho", 0.6842, 0.8415, 0.5345], ["O", 0.7511, 0.4306, 0.792], ["O", 0.5588, 0.9366, 0.4944], ["Ho", 0.7788, 0.0242, 0.8435], ["O", 0.073, 0.8542, 0.7729], ["Ho", 0.2153, 0.9659, 0.797], ["Ho", 0.1631, 0.6782, 0.9074], ["Ho", 0.8712, 0.6435, 0.5915], ["O", 0.4896, 0.2963, 0.6532], ["O", 0.1004, 0.8122, 0.8687], ["O", 0.7329, 0.3008, 0.6317], ["O", 0.2688, 0.4317, 0.6612], ["O", 0.2417, 0.6929, 0.6259], ["Ho", 0.9691, 0.774, 0.8232], ["Ho", 0.135, 0.8555, 0.6291], ["Ho", 0.135, 0.4782, 0.8192], ["O", 0.123, 0.1233, 0.9695], ["O", 0.3754, 0.3882, 0.9754], ["Ho", 0.8404, 0.9766, 0.6058], ["O", 0.8009, 0.141, 0.7347], ["O", 0.1721, 0.2562, 0.502], ["O", 0.6518, 0.1076, 0.8033], ["O", 0.0261, 0.2971, 0.6296], ["Ho", 0.3705, 0.3443, 0.6039], ["O", 0.4585, 0.0364, 0.8765], ["Ho", 0.0789, 0.1985, 0.8464], ["Ho", 0.3262, 0.4353, 0.9036], ["Ho", 0.6031, 0.522, 0.7595], ["O", 0.9881, 0.3145, 0.9505], ["O", 0.7816, 0.4176, 0.9711], ["Ho", 0.8847, 0.4876, 0.7428], ["Ho", 0.6637, 0.024, 0.7135], ["O", 0.2645, 0.5675, 0.8594], ["Ho", 0.5042, 0.9931, 0.8137], ["Ho", 0.553, 0.12, 0.5277], ["O", 0.5035, 0.3597, 0.7752], ["O", 0.9354, 0.1205, 0.8815], ["O", 0.2074, 0.5168, 0.9487], ["O", 0.3757, 0.0519, 0.5243], ["O", 0.8566, 0.8647, 0.5502], ["O", 0.5067, 0.4964, 0.7028], ["O", 0.7546, 0.6373, 0.7384], ["Ho", 0.8527, 0.4888, 0.8443], ["O", 0.7828, 0.5805, 0.6439], ["Ho", 0.9475, 0.9763, 0.7374], ["O", 0.1684, 0.9049, 0.946], ["O", 0.0267, 0.6051, 0.7851], ["O", 0.7429, 0.3836, 0.7119], ["Ho", 0.8421, 0.7256, 0.6856], ["Ho", 0.0912, 0.353, 0.5675], ["Ho", 0.6716, 0.256, 0.7649], ["Ho", 0.6476, 0.4483, 0.6556], ["O", 0.6647, 0.0197, 0.5719], ["O", 0.2349, 0.3559, 0.7749], ["Ho", 0.1079, 0.7121, 0.7309], ["O", 0.3511, 0.1047, 0.7947], ["O", 0.7234, 0.0616, 0.9638], ["Ho", 0.1162, 0.2375, 0.7398], ["O", 0.4868, 0.7476, 0.6796], ["Ho", 0.411, 0.3278, 0.7104], ["O", 0.7815, 0.5873, 0.9076], ["Ho", 0.3679, 0.5979, 0.6648], ["O", 0.2414, 0.4502, 0.5691], ["O", 0.6471, 0.8754, 0.8416], ["O", 0.0282, 0.0113, 0.6046], ["O", 0.2519, 0.9899, 0.6494], ["O", 0.896, 0.8881, 0.9753], ["O", 0.5347, 0.1701, 0.7229], ["Ho", 0.0328, 0.8526, 0.5281], ["O", 0.7652, 0.0773, 0.6548], ["O", 0.3521, 0.6716, 0.5366], ["O", 0.2813, 0.6565, 0.7222], ["O", 0.0673, 0.0132, 0.4911], ["O", 0.9952, 0.3598, 0.8205], ["Ho", 0.5105, 0.6, 0.5555], ["O", 0.2168, 0.2153, 0.5878], ["O", 0.5332, 0.0024, 0.6602], ["O", 0.3747, 0.369, 0.4716], ["O", 0.3378, 0.7489, 0.9049], ["Ho", 0.9358, 0.5069, 0.9365], ["O", 0.5574, 0.2736, 0.9483], ["O", 0.0347, 0.7453, 0.5826], ["Ho", 0.6059, 0.1669, 0.6261], ["O", 0.8728, 0.8773, 0.8797], ["Ho", 0.6467, 0.4619, 0.9218], ["O", 0.7156, 0.6271, 0.5521], ["Ho", 0.1311, 0.1361, 0.6436], ["O", 0.0217, 0.5443, 0.8788], ["Ho", 0.5532, 0.0825, 0.9284], ["Ho", 0.0772, 0.4598, 0.6592], ["Ho", 0.8193, 0.2131, 0.9235], ["Ho", 0.4165, 0.6773, 0.852], ["O", 0.2622, 0.1959, 0.699], ["Ho", 0.0273, 0.9579, 0.9043], ["Ho", 0.5779, 0.8394, 0.6347], ["O", 0.7865, 0.8773, 0.7204], ["O", 0.6558, 0.2092, 0.4824], ["Ho", 0.311, 0.9319, 0.893], ["O", 0.5231, 0.6679, 0.79], ["O", 0.9878, 0.5966, 0.6975], ["O", 0.8942, 0.8752, 0.4602], ["O", 0.2052, 0.9001, 0.557], ["O", 0.9974, 0.3619, 0.7123], ["O", 0.6014, 0.7926, 0.9398], ["O", 0.3037, 0.9163, 0.7394], ["Ho", 0.709, 0.7934, 0.7796], ["O", 0.3577, 0.8537, 0.826], ["O", 0.5625, 0.902, 0.755], ["Ho", 0.7339, 0.7635, 0.8872], ["O", 0.2423, 0.3196, 0.8608], ["O", 0.49, 0.5123, 0.8874], ["O", 0.5631, 0.51, 0.4938], ["O", 0.8019, 0.6785, 0.8297], ["O", 0.7689, 0.8123, 0.6284], ["O", 0.0803, 0.1113, 0.7871], ["O", 0.7148, 0.7308, 0.4789], ["Ho", 0.375, 0.8573, 0.5342], ["Ho", 0.4221, 0.7732, 0.7428], ["O", 0.9482, 0.5259, 0.5021], ["O", 0.5035, 0.2339, 0.574], ["Ho", 0.3656, 0.2769, 0.8104], ["O", 0.5301, 0.7909, 0.5716], ["O", 0.0165, 0.8334, 0.6862], ["O", 0.6226, 0.5835, 0.9809], ["O", 0.7897, 0.3704, 0.8911], ["O", 0.8583, 0.9117, 0.7957], ["O", 0.3636, 0.0232, 0.9526], ["O", 0.3615, 0.8541, 0.4645], ["Ho", 0.2058, 0.0892, 0.5386], ["Ho", 0.3703, 0.0399, 0.6971], ["Ho", 0.8602, 0.2395, 0.6788], ["O", 0.0183, 0.119, 0.6975], ["Ho", 0.7501, 0.5537, 0.4949], ["O", 0.4827, 0.5143, 0.6112], ["O", 0.017, 0.6814, 0.9558], ["O", 0.1475, 0.7417, 0.4893], ["Ho", 0.1878, 0.6284, 0.5679], ["O", 0.8224, 0.3865, 0.4613], ["O", 0.024, 0.5158, 0.5951], ["O", 0.6904, 0.1289, 0.8895]]}, "definitions": "The barrier for holes is the channel's valence edge less the insulator's, and that for electrons is the insulator's conduction edge less the channel's. By our own rule, the glass's valence edge passes over one filled level for every 20 anions, which in oxides usually puts it 0.2 to 0.7 eV under the highest, and with nitrogen can put it further. Its conduction edge passes over up to as many empty levels that are spread over fewer than ten atoms.", "notes_on_the_results": {"caveats": ["The channel has next to no gap in this calculation, and any that the real one has would lower the barrier for electrons."]}, "run_times": ["r²SCAN and HSE06 on the channel's crystal in our DFT code (8 atoms): 55 s on 16 vCPUs (Intel Xeon).", "melt, quench and vibrations of the glass with PET-MAD, 6 runs (95 atoms): 888 to 1,069 s each on 4 vCPUs (Intel Xeon).", "r²SCAN relaxation of the glass in our DFT code, 6 runs (95 atoms): 86 to 418 s each on 16 vCPUs (AMD EPYC).", "levels of the glass in our DFT code, once with HSE06 and twice with dielectric-dependent PBE0, 6 runs (95 atoms): 182 to 625 s each on 16 vCPUs (AMD EPYC, Intel Xeon).", "melt and quench of the insulator on the channel with PET-MAD, 10 runs (229 atoms): 787 to 1,565 s each on 16 vCPUs (AMD EPYC, Intel Xeon).", "r²SCAN relaxation of the stack in our DFT code, 10 runs (229 atoms): 390 to 1,301 s each on 16 vCPUs (AMD EPYC, Intel Xeon)."]}